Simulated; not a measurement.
{"formula": "Cs3SbCl2F6", "space_group": "C2/m", "property": "spin–orbit splittings at the band edges", "method": {"name": "r²SCAN with spin–orbit coupling", "program": "dft", "known_error": "In our tests on 11 semiconductors with no atom heavier than tellurium, r²SCAN's split-off energies were typically 5% under the measured ones (in Carrier and Wei, arXiv:cond-mat/0403409), while its gaps are usually too narrow, and its spin splittings have had only one test against measurement (Sakano et al., arXiv:1205.3005)."}, "notes": ["The bands, and so the gap, were made self-consistent with spin–orbit coupling, with no atom moved.", "The crystal has an inversion, which with time reversal keeps every level twofold, so no band's spins are split.", "The remaining notes are on the crystal's structure and ground state.", "The gap of a halide in r²SCAN is typically 25 to 35% too narrow, by our tests."], "values": {"r²SCAN_gap_without_the_coupling_eV": 3.49, "r²SCAN_gap_with_the_coupling_eV": 3.46, "valence_top_at": "Γ", "conduction_bottom_at": "Γ", "valence_split_off_energy_eV": 0.11, "valence_spin_splitting_meV": 0, "valence_spin_splitting_coefficient_α_eV_Å": 0, "conduction_spin_splitting_meV": 0, "conduction_spin_splitting_coefficient_α_eV_Å": 0}, "structure": {"cell": {"a": 16.733, "b": 8.298, "c": 5.128, "beta": 90.97}, "sites": [["Cs", "2a", 0, 0, 0], ["Cs", "4f", 0.25, 0.25, 0.5], ["Sb", "2d", 0, 0.5, 0.5], ["Cl", "4i", 0.1967, 0, 0.0001], ["F", "4i", 0.3968, 0, 0.6486], ["F", "8j", 0.0352, 0.3356, 0.7319]], "relaxed_in": "r²SCAN", "starting_structure": "a calculated one from the Alexandria database"}, "ground_state": {"method": "r²SCAN", "program": "dft", "energy_above_hull_meV_per_atom": 56, "magnetic_order": "none"}, "notes_on_the_results": {"notes": ["Without the coupling, the valence edge at Γ has three levels within 88 meV. With it, the second pair of levels there lies 57 meV lower than the first, and the third 158 meV lower. That fits one threefold level which the crystal field has split, with a split-off energy of 112 meV, though the levels' orbitals weren't examined.", "Without the coupling, the conduction edge isn't a threefold level that lies clear of the other bands, so it gets no split-off energy."]}, "run_times": {"this_property": ["r²SCAN+SOC single point with band energies (12 atoms, 24 k-points, with a search for the band edges over many further k-points): 13 s on 16 vCPUs (Intel Xeon)."]}}